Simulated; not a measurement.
{"formula": "Ba2YInTe5", "space_group": "Cmc2_1", "property": "surface energy and band edges", "of": {"face": "(1 0 0)", "termination": "half a plane of Ba2YInTe5, with Ba2YInTe5 at 2.27 Å beneath it as cut"}, "method": {"name": "r²SCAN+rVV10 on a slab, with HSE06 for the band edges that are marked so", "program": "dft", "known_error": "In our tests on ten faces, ionisation energies were on average 0.4 eV off in HSE06 and 0.8 in r²SCAN, and up to 1.1 and 1.7 too low (MgO), and seven faces' affinities 0.3 and 0.4 eV off on average, and up to 0.9 and 1.2; the surface energy is untested."}, "notes": ["The cut leaves half of one plane on each side, and a face that ends in a whole plane can have very different values.", "The cut breaks 8.4 Ba–Te (3.47 to 3.73 Å), 2.8 Y–Te (3.05 to 3.17 Å) and 1.4 In–Te (2.82 Å) bonds per nm², for the two new faces together.", "The slab is bare and stoichiometric. A learned potential (PET-OMat) chose its cut and starting positions, from which r²SCAN+rVV10 relaxed it, with its middle held. A reconstruction may have been missed.", "The remaining notes are on the crystal's structure and ground state.", "Without spin–orbit coupling, a narrow gap in r²SCAN+rVV10 of a compound of Sb, Te, Hg or Tl can be too wide as well as too narrow.", "With spin–orbit coupling a gap in r²SCAN+rVV10 is usually too narrow, so it needn't be nearer the real one than the gap without."], "caution": "Some of these results are doubtful; see the notes after them.", "values": {"surface_energy_J_per_m2": 0.69, "ionisation_energy_eV": 4.78, "electron_affinity_eV": 3.72, "ionisation_energy_hse06_eV": 4.97, "electron_affinity_hse06_eV": 3.56, "gap_at_face_eV": 1.06, "tensile_surface_stress_averaged_over_directions_N_per_m": 0.2, "outer_atoms_move_out_from_slab_middle_A": {"Ba": -0.18, "Y": -0.56, "In": -0.31, "Te": {"least": -0.05, "greatest": 0.33}}}, "structure": {"cell": {"a": 4.545, "b": 20.228, "c": 14.189}, "sites": [["Ba", "4a", 0, 0.1191, 0], ["Ba", "4a", 0, 0.1304, 0.3663], ["Y", "4a", 0, 0.2088, 0.6642], ["In", "4a", 0, 0.444, 0.249], ["Te", "4a", 0, 0.049, 0.6316], ["Te", "4a", 0, 0.2922, 0.0207], ["Te", "4a", 0, 0.3097, 0.3174], ["Te", "4a", 0, 0.3563, 0.681], ["Te", "4a", 0, 0.4956, 0.921]], "relaxed_in": "r²SCAN+rVV10", "starting_structure": "a measured one from the Crystallography Open Database", "slab": {"atoms": 144, "thickness_A": 18.2, "surface_cell": {"a": 14.19, "b": 20.23, "gamma": 90.0}}}, "ground_state": {"method": "r²SCAN+rVV10", "program": "dft", "energy_above_hull_meV_per_atom": 0, "magnetic_order": "none"}, "notes_on_the_results": {"notes": ["Relaxing moves Te atoms by up to 1.0 Å, so the values are of a face that has rearranged, and may no longer end as it was cut.", "The values leave out spin–orbit coupling, which takes the crystal's gap from 1.06 to 0.82 eV, and can move both band edges.", "Another cut of this face gives 0.72 J/m²."]}, "run_times": {"this_property": ["The learned potential PET-OMat, first guess at the structure, which DFT may not use (18 atoms): 8 s on 4 vCPUs (AMD EPYC).", "The learned potential PET-OMat, screening and relaxations of candidate slabs, 4 runs (at most 128 atoms): from 65 s (1 face) to 7.8 min (15 faces) on 16 vCPUs (AMD EPYC), summing to 12 min.", "r²SCAN+rVV10 relaxation in a fixed cell, 6 runs (cell with vacuum): from 50 s (36 atoms, 8 k-points, 6 steps) to 11 min (144 atoms, 4 k-points, 6 steps) on 16 vCPUs, summing to 23 min.", "r²SCAN+rVV10 single point, 22 runs: from 12 s (18 atoms, 22 k-points) to 4.9 min (54 atoms, 48 k-points, cell with vacuum) on 16 vCPUs, summing to 37 min.", "r²SCAN+rVV10 single point, 2 runs (18 atoms): 38 s (20 k-points) and 51 s (30 k-points) on 4 vCPUs (AMD EPYC).", "r²SCAN+rVV10 single point with band energies, 3 runs (cell with vacuum): from 2.7 min (54 atoms, 14 k-points, bands at 18 k-points) to 21 min (144 atoms, 4 k-points, bands at 9 k-points) on 16 vCPUs, summing to 36 min.", "r²SCAN+rVV10 single point with band energies, 2 runs (18 atoms, bands at 1 k-point): 23 s (10 k-points) and 35 s (24 k-points) on 4 vCPUs (AMD EPYC).", "HSE06 single point (18 atoms, 24 k-points): 43 s on 32 vCPUs (Intel Xeon).", "HSE06 single point, 3 runs (cell with vacuum): from 3.2 min (36 atoms, 8 k-points) to 6.2 min (90 atoms, 2 k-points) on 16 vCPUs (AMD EPYC), summing to 13 min.", "Together these used 33 vCPU-hours.", "These runs were for 7 cuts of its faces together."]}}